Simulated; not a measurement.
{"formula": "MgZnTeSe", "space_group": "R3m", "property": "point defect", "of": {"defect": "F on Se's site"}, "method": {"name": "r²SCAN+rVV10 supercell at one k-point, searched from several starting structures in PBEsol, corrected for its size, and set against HSE06's band edges", "program": "VASP 6.6.1, with our DFT code for the band edges and the permittivity, and pydefect 0.10.1 for the correction"}, "notes": ["Charges from +1 to −1 were calculated, in a supercell of 48 atoms whose images lie 11.3 Å apart. There, at one mean-value k-point, away from Γ, VASP relaxed 13 defect structures with PBEsol, and then, with r²SCAN+rVV10, the best at each charge that the defect held. A relaxation stops, often at its first step in the second functional, once it is predicted to gain under 4 meV more in the first or 8 meV in the second, and that gain is counted. One that runs out of steps may have up to 50 meV left. The size correction (after Kumagai and Oba) uses a static permittivity of 8.4.", "F₂ is taken as no richer than at 1000 K and 1 bar, and all else is at 0 K.", "The remaining notes are on the crystal's structure and ground state.", "The gap in r²SCAN+rVV10 is typically 20 to 30% too narrow, by our tests.", "With spin–orbit coupling a gap in r²SCAN+rVV10 is usually too narrow, so it needn't be nearer the real one than the gap without."], "caution": "Some of these results are doubtful; see the notes after them.", "structure": {"cell": {"a": 4.263, "c": 20.817}, "sites": [["Mg", "3a", 0, 0, 0], ["Zn", "3a", 0, 0, 0.4881], ["Te", "3a", 0, 0, 0.8654], ["Se", "3a", 0, 0, 0.37]], "relaxed_in": "r²SCAN+rVV10", "starting_structure": "a calculated one, made by putting other elements into a structure from the Materials Project or the Crystallography Open Database and relaxing it with the learned potential PET-OMat"}, "values": {"host_band_gap_eV": 2.54, "stable_charges": [1, -1], "further_charges_may_be_stable": true, "transition_levels": [{"charges": "+1/-1", "above_valence_band_eV": 1.55, "below_conduction_band_eV": 0.99}], "formation_energy_with_fermi_level_at_valence_band_top_eV": {"+1": 0.63, "-1": 3.73}, "formation_energy_with_fermi_level_in_mid_gap_eV": 1.9, "growth_for_these_energies": {"favours_the_defect": "most", "chemical_potentials_from_elements_at_0_K_eV": {"F": -5.31, "Se": -1.96}, "in_equilibrium_with": ["the phases into which the crystal would decompose, in its place", "elemental Zn", "solid MgSe from the Materials Project", "solid ZnTe from the Materials Project", "solid MgF₂ from the Materials Project", "solid MgTe from the Materials Project"]}}, "ground_state": {"method": "r²SCAN+rVV10", "program": "our DFT code", "energy_above_hull_meV_per_atom": 38, "magnetic_order": "none"}, "notes_on_the_results": {"notes": ["Aligned by the mean electrostatic potential, HSE06's valence-band top lies 0.27 eV below r²SCAN+rVV10's, and its conduction-band bottom 0.10 eV above r²SCAN+rVV10's, whose gap is 2.16 eV with the supercell's settings. These values leave out spin–orbit coupling, which narrows the ground state's gap by 0.25 eV. Unless it is said below, a deep level stays put while those edges move, so its depth changes by that edge's shift.", "The level (+1/−1) takes more than one electron at once, but there the charge 0 lies 0.08 eV higher with its electron self-trapped (and its self-interaction taken out), so near that a negative U isn't shown.", "At a charge of +1, it has 2 Mg at 1.93 Å, where Se had 1 Zn at 2.46 Å and 3 Mg at 2.58 Å (of which 1 Mg is now 3.81 Å away and 1 Zn is now 3.59 Å away), and lies 0.8 Å off the site. At a charge of −1, it has 2 Mg at 1.89 Å, where Se had 1 Zn at 2.46 Å and 3 Mg at 2.58 Å (of which 1 Mg is now 3.63 Å away and 1 Zn is now 3.02 Å away), and lies 1.6 Å off the site, and one Zn atom has moved 0.9 Å towards the defect's site.", "These energies put the crystal 38 meV per atom above its competing phases of other formulas, so it is taken as level with them, which narrows the chemical potentials' range or fixes them.", "The following capture's numbers are only for information, and aren't settled, since one of its two states is never stable. At a charge of 0 the defect can capture a hole from the valence-band top, which frees 1.63 eV. The atoms then move, by 10.1 amu^½ Å in mass-weighted distance, and give 1.09 eV to phonons, so the emission peaks at 0.54 eV. Of that relaxation, 0.11 eV is the correction for the cell's size, mostly for the ions' polarisation beyond it. The motion and its forces are only those within the cell. By the forces that set off that motion, the phonons' mean energy is 18 meV, and so the Huang–Rhys factor is 59. That makes the band 0.33 eV wide at half its height in the cold, and 0.57 eV at 300 K. The two states' parabolas cross 0.07 eV up, which is the classical barrier to capture without light. Any error in HSE06's gap passes into these energies. This capture is at the level (+1/0), 1.63 eV above the valence-band top and 0.91 eV below the conduction-band bottom. That isn't among the levels above, since the state at a charge of 0 misses being stable by 0.08 eV where it comes nearest. In that state the electron traps itself. 34% of its orbital is on one Zn, with 30% in all on three Te and 7% on one F nearby. The Zn's 3 bonds to Te, of 2.54 Å, lengthen by 0.11 Å. The Zn moves 0.80 Å relative to those neighbours.", "With the Fermi level at the valence-band top, the formation energy is 2.26 eV at a charge of 0. By these runs that charge is never stable.", "Only the nearest neighbours are listed, so longer bonds may be left out. HSE06 often makes so wide a gap too narrow, by a few tenths of an eV or, in the widest, by over 2 eV, so levels may lie further from one edge or both than is given, and one just inside the true gap may be missed. The edges' error also passes into the formation energies of charged states, and of those with a shallow or localised carrier."], "on_the_method": {"known_error": "Twenty donors' levels were 0.15 eV from measured ones on average, but the seven deeper than 0.1 eV were 0.4 off and the worst 1.4; formation energies were 0.5 eV off for Schottky and Frenkel pairs, nearly all in halides, and a like calculation of neutral oxygen vacancies was 0.8 eV off."}}, "run_times": {"this_property": ["Our DFT code, r²SCAN single point, 2 runs (4 atoms): 8 s (108 k-points) and 24 s (392 k-points) on 4 vCPUs.", "Our DFT code, r²SCAN single point with band energies, 2 runs (4 atoms, 108 k-points): 4 s (bands at 3 k-points) and 12 s (bands at 68 k-points) on 4 vCPUs (Intel Xeon).", "Our DFT code, HSE06 single point (4 atoms, 108 k-points): 14 s on 16 vCPUs (AMD EPYC).", "Our DFT code, r²SCAN single point with band energies (4 atoms, 196 k-points, bands at 4 k-points): 7 s on 4 vCPUs (AMD EPYC).", "Our DFT code, r²SCAN DFPT Γ-point phonons, permittivity and Born charges with their ground state (4 atoms, 196 k-points, further k-points of its own for the field's response): 57 s on 4 vCPUs (AMD EPYC).", "pydefect, finite-size charge corrections, 15 runs: 2 to 4 s each on 4 vCPUs, summing to 41 s.", "Its runs, timed or not, include those on the perfect crystal, and any on an element, but not those behind its hull of competing phases."]}}